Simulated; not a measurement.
{"formula": "MnGe", "space_group": "P6/mmm", "property": "electric field gradients and quadrupole couplings", "method": {"name": "r²SCAN", "program": "dft", "known_error": "In our tests on 74 crystals, none a known magnet or with a U, 83 quadrupole couplings lay typically 10% from the measured ones, but small ones can be far off, and in four salts with nearly degenerate d orbitals Fe's Mössbauer splittings were mostly 1.6 to 3 times too large."}, "notes": ["The gradients are for atoms at rest. Vzz is the tensor's principal value of largest size. A coupling is the size of eQVzz/h, for the isotope's tabulated quadrupole moment Q (Stone, IAEA, INDC(NDS)-0833, 2021). A site's number counts its element's sites in the structure's order.", "The gradients are those of the magnetic state, whose order, uneven filling of the orbitals or slight distortion can give a site a gradient or an asymmetry that the structure's symmetry forbids. Where it makes a site's atoms differ, the largest is given. An NQR line leaves out the hyperfine field of that order, which would split it.", "The remaining notes are on the crystal's structure and ground state.", "r²SCAN can give a metal moments that are too large, or that the real one lacks, and can choose the wrong order."], "caution": "Some of these results are doubtful; see the notes after them.", "structure": {"cell": {"a": 5.074, "c": 4.094}, "sites": [["Mn", "3f", 0.5, 0, 0], ["Ge", "1a", 0, 0, 0], ["Ge", "2d", "1/3", "2/3", 0.5]], "relaxed_in": "r²SCAN", "starting_structure": "a calculated one from the Open Quantum Materials Database"}, "values": {"sites": {"Mn": {"Vzz_1e21_V_per_m2": -6.65, "asymmetry": 0.8, "Vzz_axis": "at right angles to c", "isotope": "55Mn", "quadrupole_coupling_size_MHz": 53.0, "highest_NQR_line_MHz": 14.5}, "Ge1": {"Vzz_1e21_V_per_m2": 28.3, "asymmetry": 0.0, "isotope": "73Ge", "quadrupole_coupling_size_MHz": 134, "highest_NQR_line_MHz": 22.4}, "Ge2": {"Vzz_1e21_V_per_m2": -17.3, "asymmetry": 0.0, "isotope": "73Ge", "quadrupole_coupling_size_MHz": 82.1, "highest_NQR_line_MHz": 13.7}}}, "ground_state": {"method": "r²SCAN", "program": "dft", "energy_above_hull_meV_per_atom": 56, "magnetic_order": "ferromagnetic"}, "notes_on_the_results": {"notes": ["By Löwdin's projections, Mn's d orbitals hold 5.90 electrons, and dxy + dx²−y² − (dxz + dyz)/2 − dz² is −0.17, with z along the axis of Vzz. These counts move charge from anions to cations, so they compare only between sites with like neighbours, and to about 0.03 electron. A positive imbalance makes Vzz more positive, but uneven p orbitals, which aren't counted, often outweigh it.", "At Ge1 and Ge2, a coarser mesh of k-points may change the gradient by up to a quarter, or by 0.04 × 10²¹ V/m² where it is small.", "The remaining notes are on the crystal's structure and ground state.", "Another structure of this formula, one built by analogy with a form of NiGe, in space group P6_3/mmc, lies 26 meV per atom below the crystal."]}, "run_times": {"this_property": ["r²SCAN single point with electric field gradients, 2 runs (6 atoms, spin-polarised): 13 s (2,704 k-points) and 20 s (5,120 k-points) on 16 vCPUs (AMD EPYC).", "r²SCAN single point (6 atoms, 1,200 k-points, spin-polarised): 41 s on 4 vCPUs (AMD EPYC).", "Together these used 12 vCPU-minutes."]}}